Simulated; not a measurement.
{"property": "core-level binding energies and their shifts (XPS)", "surface": "bare α-Al₂O₃(0001)", "species": "GaEt3 (triethylgallium), adsorbed whole. 2 of its C are each bonded to 1 Al of the surface; its Ga is bonded to 1 O of the surface.", "structure_from": "r²SCAN+rVV10 in our DFT code relaxed it, after a search with a learned potential. It's the lowest structure found in which the adsorbate stays whole, but the search also met a lower product of a reaction. In that functional it lies at -2.23 eV from the clean slab and the free adsorbate.", "series": ["Core levels after adsorption of compounds of Ga on bare α-Al₂O₃(0001), changing the ligands", "Core levels after adsorption of GaEt3 on bare oxides, changing the oxide", "Core levels after adsorption of GaEt3 on α-Al₂O₃(0001), changing how the surface is ended"], "slab": "The slab was cut from the bulk crystal, with 4 Al–O₃–Al layers, of which the lowest is held. Its back is bare and relaxed. Here its cell has 56 Al, 84 O, Ga, 6 C and 15 H in all, on 1.37 nm², which makes 0.73 of the added species per nm².", "definition": "A binding energy is the energy that takes one electron out of that atom's core shell, with the other electrons relaxed and the nuclei held, as in the main line of an X-ray photoelectron spectrum (XPS). It counts from the clean face's vacuum level, with the substrate's own lines held where they are on the clean face, as spectra are aligned in practice. A measured spectrum counts from the sample's Fermi level, and so lies several eV lower, so it's the distances between the lines here, the substrate's included, that compare with one. A shift is this line less the other, so that a positive one is a higher binding energy. Its initial-state part is the change in the depth of the shell's Kohn–Sham level without a hole, and its final-state part is the rest, which is negative where the hole is better screened. Satellites, multiplets and vibrations are left out.", "method": "Plane-wave PAW DFT in VASP 6.6.1, in r²SCAN, HSE06 and PBEsol, all on that one structure, with a cutoff of 450 eV, real-space projectors, Gaussian smearing of 0.05 eV, the Γ point, and the Coulomb kernel cut off across the vacuum. The PAW files are Al_GW, O, Ga_d, C and H. Each energy is the difference of two self-consistent total energies, with and without the hole (ΔSCF). The hole is spherical and has no spin, and the rest of the core is frozen. The runs have no spin. The electron leaves the slab. Our own classical correction turns the thin slab, with a hole in every cell, into a thick solid with one hole. It treats the hole as a charge in a layered dielectric (after Komsa and Pasquarello, Phys. Rev. Lett. 110, 095505, 2013), whose permittivity is the slab's own answer to a field in r²SCAN. With a hole the bands' fillings are held, with few or no empty bands, so VASP's warnings of too few bands and of their order are expected. The energy is minimised until a step gains under 3 meV, or for at most 16 steps (twice, if those still gain over 30), in PBEsol from the ground state's orbitals, and then in each other functional from the last one's. That aims at the state which grows out of the ground state, though where the hole pulls an empty level down, electrons can drift into it. Charges are Bader's, from critic2, and count the hole's own. They're only a rough guide to a shift, since a hole makes its atom's basin swell, and the border between two atoms of one element moves easily. So a species' gain of Bader electrons overstates what the hole draws from the slab, most of all where its atom is bonded to the surface. A bond here is a distance within about 0.4 Å of the sum of two covalent radii.", "scale": "The calculation gives only differences, so each functional is made to match one measured line of each element, which no shift depends on: Ga 2p3/2 at 1116.4 eV from the Fermi level in gallium (as given by the X-Ray Data Booklet), with HSE06 made to match r²SCAN on GaMe3 gas instead; C 1s at 290.84 eV in CH4 gas (as given by Wang and Chong, 2025); O 1s at 539.9 eV in H2O gas (as given by Ozaki et al., 2016); Al 2p3/2 at 72.7 eV from the Fermi level in aluminium (as given by Preobrajenski et al., 2021), with HSE06 made to match r²SCAN on AlCl3 gas instead. ", "known_errors": "Our lab check was on OH, water and small molecules on oxides, half of them on TiO₂. r²SCAN missed 14 measured shifts between two lines of one element in one sample by 0.30 eV on average, or 11% of their mean size (HSE06 by 0.31 eV and PBEsol by 0.29 eV), and by 1.1 at most, and had the right sign in 14 of the 14 of 0.2 eV or more. It missed 4 distances between lines of unlike elements by 0.34 eV on average, or 0.16% (HSE06 by 0.26 eV and PBEsol by 0.53 eV), and by 0.5 at most. That met our own marks. It had no case like this one, with such a species on this sort of substrate, so these values' errors may be larger. The scale of Ga and Al is set in a metallic crystal, and carries over to other materials less well. On such scales r²SCAN's binding energies of gases were off from measurements by -0.1 to +0.1 eV for Sn, -1.2 to -0.3 eV for Ti, -1.1 to -0.3 eV for Cr, +0.3 to +0.4 eV for Fe and +0.2 to +0.9 eV for Co (at most 0.3%), and no other element was tested. A distance between such a line and another element's has that error too, and shifts between like compounds should be surer. On the molecules by which we chose the PAW files, r²SCAN's shifts differed on average from those of all-electron PySCF, whose whole core relaxes, by 0.04 eV for Ga (2%; 4 molecules; 0.29 eV in the final-state part alone), 0.05 eV for C (1%; 10 molecules; 0.03 eV in the final-state part alone), 0.03 eV for O (2%; 8 molecules; 0.05 eV in the final-state part alone) and 0.15 eV for Al (6%; 6 molecules; 0.09 eV in the final-state part alone). In tests on a few insulators and semiconductors, a line moved by 0.03 eV on average and 0.16 at most with the holes twice as far apart, at the same coverage (21 holes, in PBEsol); by 0.03 eV on average and 0.10 at most with a thicker slab (9 holes, in PBEsol); by 0.01 eV on average and 0.08 at most with a finer k-mesh (15 holes, in PBEsol); by 0.03 eV on average and 0.13 at most with a cutoff of 600 eV and exact projectors (9 holes, in r²SCAN). Between our thin slabs of one compound, the distance of the substrate's own lines from each other varies by up to about 0.4 eV (0.7 in SrTiO₃). No shift of a surface species from a free molecule was checked against measurements, and such a one also has the error of the face's vacuum level. The lines are for this coverage, and include the field of the species in the other cells. In three PBEsol tests outside metals, a quarter of the coverage moved a line by 0.14 to 0.37 eV, or 14 to 27% of the species' change to the vacuum level. A line also depends on its structure: bonds 0.02 Å shorter moved one molecule's Hf 4f by 0.22 eV.", "substrate": {"about": "Its own lines are of a hole on one atom near the clean slab's middle, which is only 3 Å under its outermost atoms, moved by their initial-state shifts to the mean of that element's atoms there.", "binding_energy_eV": {"Al 2p3/2": {"r²SCAN": 78.69, "HSE06": 78.57, "PBEsol": 78.47}, "O 1s": {"r²SCAN": 535.34, "HSE06": 535.24, "PBEsol": 535.46}}, "electronic_permittivity_in_the_slab's_middle_in_r²SCAN": 3.2, "change_of_the_vacuum_level_from_the_clean_face's_in_r²SCAN_eV": -0.45}, "lines": [{"line": "Ga 2p3/2", "atom": "Ga1", "which_is": "Ga in GaEt3, bonded to 3 C, and to O of the surface", "atoms_like_it_with_itself": 1, "bond_lengths_ang": {"C": [1.99, 1.99, 2.29], "surface O": [2.02]}, "height_over_the_clean_face's_outermost_heavy_atom_ang": 1.8, "binding_energy_eV": {"r²SCAN": 1122.33, "HSE06": 1122.37, "PBEsol": 1122.16}, "shifts": [{"from": "free GaEt3's Ga bonded to 3 C", "eV": {"r²SCAN": -0.43, "HSE06": -0.39, "PBEsol": -0.5}, "initial-state_part_in_r²SCAN_eV": 0.47, "final-state_part_in_r²SCAN_eV": -0.9}], "in_r²SCAN": {"bader_charge_without_and_with_the_hole_e": [1.4, 1.63], "species'_gain_of_bader_electrons_with_the_hole": 0.2, "correction_for_the_hole's_images_already_included_eV": 2.46}}, {"line": "C 1s", "atom": "C2", "which_is": "C in GaEt3, bonded to 2 H, C and Ga, and to Al of the surface", "atoms_like_it_with_itself": 1, "bond_lengths_ang": {"H": [1.1, 1.11], "C": [1.54], "Ga": [2.29], "surface Al": [2.07]}, "height_over_the_clean_face's_outermost_heavy_atom_ang": 2.5, "binding_energy_eV": {"r²SCAN": 289.34, "HSE06": 289.38, "PBEsol": 289.46}, "shifts": [{"from": "free GaEt3's C bonded to 2 H, C and Ga", "eV": {"r²SCAN": -0.14, "HSE06": -0.14, "PBEsol": -0.15}, "initial-state_part_in_r²SCAN_eV": 0.78, "final-state_part_in_r²SCAN_eV": -0.92}], "in_r²SCAN": {"bader_charge_without_and_with_the_hole_e": [-0.67, -1.32], "species'_gain_of_bader_electrons_with_the_hole": 0.16, "correction_for_the_hole's_images_already_included_eV": 2.51}}, {"line": "C 1s", "atom": "C3", "which_is": "C in GaEt3, bonded to 3 H and C, and to Al of the surface", "atoms_like_it_with_itself": 1, "bond_lengths_ang": {"H": [1.09, 1.1, 1.11], "C": [1.54], "surface Al": [2.35]}, "height_over_the_clean_face's_outermost_heavy_atom_ang": 2.5, "binding_energy_eV": {"r²SCAN": 290.78, "HSE06": 290.79, "PBEsol": 290.76}, "shifts": [{"from": "free GaEt3's C bonded to 3 H and C", "eV": {"r²SCAN": 0.46, "HSE06": 0.46, "PBEsol": 0.42}, "initial-state_part_in_r²SCAN_eV": 1.56, "final-state_part_in_r²SCAN_eV": -1.1}], "in_r²SCAN": {"bader_charge_without_and_with_the_hole_e": [-0.17, -1.2], "species'_gain_of_bader_electrons_with_the_hole": 0.13, "correction_for_the_hole's_images_already_included_eV": 2.5}}, {"line": "C 1s", "atom": "C4", "which_is": "C in GaEt3, bonded to 2 H, C and Ga", "atoms_like_it_with_itself": 2, "bond_lengths_ang": {"H": [1.09, 1.09], "C": [1.54], "Ga": [1.99]}, "height_over_the_clean_face's_outermost_heavy_atom_ang": 2.7, "binding_energy_eV": {"r²SCAN": 289.21, "HSE06": 289.23, "PBEsol": 289.31}, "shifts": [{"from": "free GaEt3's C bonded to 2 H, C and Ga", "eV": {"r²SCAN": -0.27, "HSE06": -0.28, "PBEsol": -0.3}, "initial-state_part_in_r²SCAN_eV": 0.64, "final-state_part_in_r²SCAN_eV": -0.91}], "in_r²SCAN": {"bader_charge_without_and_with_the_hole_e": [-0.35, -1.17], "species'_gain_of_bader_electrons_with_the_hole": 0.13, "correction_for_the_hole's_images_already_included_eV": 2.53}}, {"line": "C 1s", "atom": "C5", "which_is": "C in GaEt3, bonded to 3 H and C", "atoms_like_it_with_itself": 2, "bond_lengths_ang": {"H": [1.09, 1.09, 1.09], "C": [1.54]}, "height_over_the_clean_face's_outermost_heavy_atom_ang": 3.0, "binding_energy_eV": {"r²SCAN": 289.74, "HSE06": 289.74, "PBEsol": 289.75}, "shifts": [{"from": "free GaEt3's C bonded to 3 H and C", "eV": {"r²SCAN": -0.58, "HSE06": -0.59, "PBEsol": -0.6}, "initial-state_part_in_r²SCAN_eV": 0.33, "final-state_part_in_r²SCAN_eV": -0.91}], "in_r²SCAN": {"bader_charge_without_and_with_the_hole_e": [0.05, -1.09], "species'_gain_of_bader_electrons_with_the_hole": 0.11, "range_of_the_like_atoms'_initial-state_shifts_from_this_one_eV": [0.0, 0.07], "correction_for_the_hole's_images_already_included_eV": 2.58}}, {"line": "O 1s", "atom": "O6", "which_is": "surface O bonded to 3 Al, and to Ga of the species", "atoms_like_it_with_itself": 1, "bond_lengths_ang": {"Al": [1.79, 1.86, 1.97], "species Ga": [2.02]}, "height_over_the_clean_face's_outermost_heavy_atom_ang": -0.1, "binding_energy_eV": {"r²SCAN": 535.98, "HSE06": 535.91, "PBEsol": 536.08}, "shifts": [{"from": "the substrate's own line", "eV": {"r²SCAN": 0.64, "HSE06": 0.68, "PBEsol": 0.61}, "initial-state_part_in_r²SCAN_eV": 0.7, "final-state_part_in_r²SCAN_eV": -0.06}], "in_r²SCAN": {"bader_charge_without_and_with_the_hole_e": [-1.59, -0.94], "correction_for_the_hole's_images_already_included_eV": 2.29}}, {"line": "Al 2p3/2", "atom": "Al7", "which_is": "surface Al bonded to 3 O, and to C of the species", "atoms_like_it_with_itself": 1, "bond_lengths_ang": {"O": [1.71, 1.72, 1.79], "species C": [2.07]}, "height_over_the_clean_face's_outermost_heavy_atom_ang": 0.4, "binding_energy_eV": {"r²SCAN": 78.37, "HSE06": 78.3, "PBEsol": 78.25}, "shifts": [{"from": "the substrate's own line", "eV": {"r²SCAN": -0.32, "HSE06": -0.27, "PBEsol": -0.23}, "initial-state_part_in_r²SCAN_eV": -0.46, "final-state_part_in_r²SCAN_eV": 0.14}], "in_r²SCAN": {"bader_charge_without_and_with_the_hole_e": [2.45, 2.84], "correction_for_the_hole's_images_already_included_eV": 2.31}}, {"line": "Al 2p3/2", "atom": "Al8", "which_is": "surface Al bonded to 3 O, and to C of the species", "atoms_like_it_with_itself": 1, "bond_lengths_ang": {"O": [1.69, 1.7, 1.72], "species C": [2.35]}, "height_over_the_clean_face's_outermost_heavy_atom_ang": 0.2, "binding_energy_eV": {"r²SCAN": 79.02, "HSE06": 78.97, "PBEsol": 78.85}, "shifts": [{"from": "the substrate's own line", "eV": {"r²SCAN": 0.33, "HSE06": 0.39, "PBEsol": 0.38}, "initial-state_part_in_r²SCAN_eV": 0.02, "final-state_part_in_r²SCAN_eV": 0.31}], "in_r²SCAN": {"bader_charge_without_and_with_the_hole_e": [2.46, 2.89], "correction_for_the_hole's_images_already_included_eV": 2.27}}], "agreement_of_the_functionals": {"shifts_whose_sign_they_agree_on": 8, "shifts_whose_sign_they_disagree_on": 0, "their_mean_span": "0.05 eV, or 14% of the shifts' mean size"}, "clean_face's_top_atoms'_binding_energies_in_r²SCAN_eV": ["Al bonded to 3 O, 0.0 Å deep: 79.04", "O bonded to 3 Al, 0.1 Å deep: 535.48", "Al bonded to 6 O, 1.0 Å deep: 78.19", "Al bonded to 6 O, 1.3 Å deep: 78.65"], "structure": {"about": "In Å, with z along the outward normal. The atoms with lines are numbered, and the rest of the species and the slab's nearest atoms follow.", "cell_ang": [[12.576, 0.0, 0.0], [-6.288, 10.891, 0.0], [0.0, 0.0, 21.0]], "atoms": ["Ga1 0.00 0.00 0.00", "C2 -1.68 1.40 0.67", "C3 2.91 0.06 0.73", "C4 1.59 0.83 0.87", "C5 -1.20 2.77 1.17", "O6 -0.20 0.72 -1.87", "Al7 -1.80 1.38 -1.39", "Al8 2.80 -0.21 -1.60", "H -1.83 3.15 1.98", "H -0.18 2.71 1.56", "H -1.20 3.51 0.37", "H -2.78 1.45 0.51", "H -1.66 0.68 1.49", "H 2.80 -0.99 0.38", "H 3.65 0.60 0.12", "H 3.44 -0.08 1.67", "H 1.30 0.87 1.92", "H 1.73 1.86 0.54", "C -1.88 -2.18 1.02", "C -0.42 -1.77 0.81", "H -2.39 -1.48 1.68", "H -2.45 -2.20 0.09", "H -1.97 -3.17 1.48", "H 0.16 -2.52 0.25", "H 0.09 -1.76 1.79", "O 4.34 -0.80 -1.97", "O 2.47 1.42 -1.98", "O -2.01 2.98 -1.96", "O -3.00 0.30 -1.98", "O 1.46 -1.23 -1.91", "Al 0.95 1.84 -2.81", "Al 0.05 -0.74 -3.17", "Al -0.84 -3.31 -1.72", "O -3.74 -2.34 -1.95", "O -1.10 -1.66 -2.00", "O 0.74 -3.89 -1.94", "O 1.22 0.41 -4.09", "O -0.43 2.32 -4.07", "O 0.56 3.36 -1.92", "O 5.04 1.82 -1.93", "O -1.51 -0.29 -4.12", "Al 5.46 0.31 -2.82", "O 2.97 -1.83 -4.08", "O 4.06 0.79 -4.10", "Al 1.86 -2.78 -2.80", "O -1.06 5.41 -1.93", "O -2.13 -4.38 -1.93", "Al -3.52 3.41 -2.81", "O -4.64 2.31 -1.93"]}, "run_times": ["the ground state of a slab in VASP, in PBEsol and then r²SCAN and then HSE06, with its answer to a field (162 atoms): 2,061 s on 16 vCPUs (AMD EPYC).", "a core hole of a slab in VASP, in PBEsol and then r²SCAN and then HSE06, 8 runs (162 atoms): 1,024 to 1,406 s each on 16 vCPUs (AMD EPYC, Intel Xeon)."]}